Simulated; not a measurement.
{"formula": "Cu6TaNbSe8", "space_group": "F-43m", "property": "point defect", "of": {"defect": "F on Se's site", "site": ["Se", "16e", 0.1245, 0.1245, 0.1245]}, "method": {"name": "HSE06 supercell at one k-point, with the atoms held where r²SCAN left them after a search in PBEsol, and corrected for its size", "program": "VASP 6.6.1, with our DFT code for the band gap and the permittivities, and pydefect 0.10.1 for the correction"}, "notes": ["Only the nearest neighbours are listed, so longer bonds may be left out.", "The remaining notes are on the crystal's structure and ground state.", "r²SCAN puts Cu's and Ag's filled d levels too high, so such a compound's gap is typically 0.6 to 1.1 eV too narrow, and can close."], "caution": "Some of these results are doubtful; see the notes after them.", "values": {"host_band_gap_eV": 2.3, "stable_charges": [1, 0], "transition_levels": [{"charges": "+1/0", "above_valence_band_eV": 1.66, "below_conduction_band_eV": 0.64}]}, "structure": {"cell": {"a": 11.33}, "sites": [["Cu", "24f", 0.2503, 0, 0], ["Ta", "4a", 0, 0, 0], ["Nb", "4b", 0.5, 0.5, 0.5], ["Se", "16e", 0.1245, 0.1245, 0.1245], ["Se", "16e", 0.6247, 0.6247, 0.6247]], "relaxed_in": "r²SCAN", "starting_structure": "a calculated one from the Materials Project"}, "ground_state": {"method": "r²SCAN", "program": "our DFT code", "energy_above_hull_meV_per_atom": 0, "magnetic_order": "none"}, "notes_on_the_results": {"notes": ["Charges from +1 to −1 were calculated, in a supercell of 64 atoms whose images lie 11.3 Å apart. There, at one mean-value k-point, away from Γ, VASP relaxed 13 defect structures with PBEsol, and then, with r²SCAN, the best at each charge that the defect held. A relaxation stops, often at its first step in the second functional, once it is predicted to gain under 4 meV more in the first or 8 meV in the second, and that gain is counted. One that runs out of steps may have up to 50 meV left. The size correction (after Kumagai and Oba) uses a static permittivity of 7.0. Of two sites it is on the one that is lowest at a charge of +1, by 0.14 eV in PBEsol. Its other charges were started only there, and on another site its levels may differ.", "VASP then ran HSE06 on four of the defect's structures and on the perfect cell, with the atoms held. Those are the states that were stable in r²SCAN or might become so, and the hybrid hasn't tested any other charge. The valence-band top is the perfect cell's highest level, moved by r²SCAN's step from its k-point to the true top, and the gap of 2.3 eV is HSE06's by our DFT code. These values leave out spin–orbit coupling, which narrows the ground state's gap by 0.02 eV.", "As the Fermi level rises through the gap, the defect's charge goes from +1 to 0. (+1/0) lies 1.66 eV above the valence-band top and 0.64 eV below the conduction-band bottom. No negative state was found to be stable in the gap (though the crossing (0/−1) lies only 0.03 eV inside the conduction band).", "Counting from the valence-band top, the study from r²SCAN's energies, in the same gap, has (+1/0) at 1.53 eV; (0/−1) unsettled at 2.29 eV. That study's energy at a charge of 0 isn't plain r²SCAN's, whose self-interaction tends to spread a carrier. The trapped electron's energy is taken from its orbital, as calculated in the same structure without that carrier. Not all of that study's levels are settled.", "At a charge of +1, it has 1 Ta at 1.90 Å, where Se had 1 Ta at 2.44 Å and 3 Cu at 2.45 Å (of which 3 Cu are now 2.81 to 2.84 Å away), and lies 0.5 Å off the site. At a charge of 0, with one unpaired electron and 65% of the atoms' spin on one Ta, it has 1 Ta at 1.96 Å and 2 Cu at 2.51 Å, where Se had 1 Ta at 2.44 Å and 3 Cu at 2.45 Å (of which 1 Cu is now 3.13 Å away), and lies 0.8 Å off the site.", "With self-interaction taken out, the study in r²SCAN traps an electron 0.77 eV from the conduction-band bottom, at a charge of 0. Methods can differ by half an eV or more on such a carrier, even on one structure."], "on_the_method": {"known_error": "Twenty donors' levels were 0.13 eV from measured ones on average, but the eight deeper than 0.1 eV were 0.3 off and the worst 1.2."}}, "run_times": {"this_property": ["Our DFT code, r²SCAN single point (16 atoms, 3×3×3 k-mesh): 14 s on 4 vCPUs (AMD EPYC).", "Our DFT code, HSE06 single point with band energies (16 atoms, 3×3×3 k-mesh, bands at 1 k-point): 56 s on 16 vCPUs (AMD EPYC).", "Our DFT code, r²SCAN single point with band energies (16 atoms, 4×4×4 k-mesh, bands at 4 k-points): 25 s on 4 vCPUs (AMD EPYC).", "Our DFT code, r²SCAN DFPT Γ-point phonons, permittivity and Born charges with their ground state (16 atoms, 4×4×4 k-mesh, further k-points of its own for the field's response): 63 s on 16 vCPUs (AMD EPYC).", "pydefect, finite-size charge corrections, 18 runs: 2 to 4 s each on 4 vCPUs, summing to 48 s.", "Its runs, timed or not, include those on the perfect crystal, and the semilocal search for the defect's structures."]}}